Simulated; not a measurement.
{"formula": "La2In3Ge2", "space_group": "C2/m", "property": "orbital make-up of the electronic states", "method": {"name": "r²SCAN, with Löwdin's projections of the states", "program": "our DFT code", "known_error": "In our tests on 61 crystals, our DFT code and VASP agreed within 0.05 eV on a centre and 1 point on a share nine times in ten, but another choice of orbitals often changes a share by 10 to 60% of itself, and typically moves a centre by 0.1 eV, or by 0.3 for an early metal's d and 0.7 for a metal's p."}, "notes": ["Our DFT code projects the states on free atoms' orbitals, made orthogonal by Löwdin's method, and our own script averages over energy, so counts and shares are approximate.", "A shell's centre is the mean energy of the middle 80% of its filled states, over all its element's atoms, and its marks are the means around their 10% and 90% points. Its count includes its share of the bonds, so a formally empty shell has one too.", "Energies are from the Fermi level, and states are counted down to −12 eV, or −17 for La 5d, In 5s, In 5p, Ge 4s and Ge 4p. A shell may have gaps between its marks, so its centre is a mean and needn't be a level. Weight in a distant band can pull a mark far out, and the centre too.", "Densities of states are of both spins, and are converged to about 5%, except beside narrow peaks and in dips. Those at the Fermi level are averaged over about 0.1 eV, so beside a steep edge they take in its tail.", "The rest of the states lies in shells that aren't named, such as most elements' outer s, or in no orbital, as between the atoms. Most metals' empty p shells aren't projected on, so their neighbours' counts and shares take in part of that weight.", "The d shell of La is wide enough to take in part of the neighbours' states, so its weight in the filled states and at the Fermi level can be too high.", "The f shell of La is empty in the free atom, so its count is mixed in from other states, and its weight in the filled states and at the Fermi level depends much on the projection.", "These states are calculated without spin–orbit coupling, which would split In 5p."], "values": {"filled_shells": {"La 5d": {"electrons_per_atom": 2.3, "centre_eV": -2.15, "lower_mark_eV": -6.9, "upper_mark_eV": -0.4}, "La 4f": {"electrons_per_atom": 0.1, "centre_eV": -1.54, "lower_mark_eV": -4.9, "upper_mark_eV": -0.2}, "In 5s": {"electrons_per_atom": 1.2, "centre_eV": -5.11, "lower_mark_eV": -8.2, "upper_mark_eV": -1.4}, "In 5p": {"electrons_per_atom": 1.8, "centre_eV": -2.89, "lower_mark_eV": -7.7, "upper_mark_eV": -0.6}, "Ge 4s": {"electrons_per_atom": 1.3, "centre_eV": -8.49, "lower_mark_eV": -10.2, "upper_mark_eV": -4.2}, "Ge 4p": {"electrons_per_atom": 2.7, "centre_eV": -2.75, "lower_mark_eV": -6.5, "upper_mark_eV": -0.9}}, "states_at_the_fermi_level_per_eV_per_atom": 0.37, "mean_states_per_eV_per_atom_in_ranges_from_the_fermi_level": {"−1.5 to 0 eV": 0.53, "−0.3 to 0 eV": 0.41, "0 to 0.3 eV": 0.33, "0 to 1.5 eV": 0.56}, "shares_at_the_fermi_level_percent": {"La 5d": 39, "In 5p": 28, "Ge 4p": 14, "In 5s": 7, "La 4f": 7, "Ge 4s": 2, "the rest": 3}, "states_at_the_fermi_level_per_eV_per_atom_of_its_element": {"La 5d": 0.5, "La 4f": 0.085, "In 5s": 0.063, "In 5p": 0.24, "Ge 4s": 0.03, "Ge 4p": 0.18}}, "structure": {"cell": {"a": 11.193, "b": 4.484, "c": 7.28, "beta": 100.78}, "sites": [["La", "4i", 0.3795, 0, 0.6747], ["In", "2a", 0, 0, 0], ["In", "4i", 0.3059, 0, 0.1387], ["Ge", "4i", 0.0935, 0, 0.6222]], "relaxed_in": "r²SCAN", "starting_structure": "a calculated one from the Alexandria database"}, "ground_state": {"method": "r²SCAN", "program": "our DFT code", "energy_above_hull_meV_per_atom": 20, "magnetic_order": "none"}, "notes_on_the_results": {"notes": ["Within 1.5 eV of the Fermi level the density of states, per eV and atom and averaged over about 0.1 eV, is highest (0.85) at the upper end of that range. Within 1.5 eV of the Fermi level it is lowest (0.32) at +0.20 eV."]}, "run_times": {"this_property": ["Our DFT code, r²SCAN single point with density of states (7 atoms, 405 k-points, 2,304-point k-mesh for the density of states): 35 s on 16 vCPUs (AMD EPYC)."]}}